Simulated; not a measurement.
{"formula": "Ca4SiN4", "space_group": "P2_1/c", "property": "point defect", "of": {"defect": "N vacancy", "site": ["N", "4e", 0.3984, 0.5306, 0.6047]}, "method": {"name": "HSE06 supercell at one k-point, with the atoms held where r²SCAN left them after a search in PBEsol, and corrected for its size", "program": "VASP 6.6.1, with our DFT code for the band gap and the permittivities, and pydefect 0.10.1 for the correction", "known_error": "Seven anion vacancies' levels were 0.5 eV from measured ones on average."}, "notes": ["The remaining notes are on the crystal's structure and ground state.", "The gap in r²SCAN is typically 20 to 30% too narrow, by our tests."], "caution": "Some of these results are doubtful; see the notes after them.", "structure": {"cell": {"a": 9.138, "b": 5.958, "c": 10.952, "beta": 116.29}, "sites": [["Ca", "4e", 0.0459, 0.0805, 0.3787], ["Ca", "4e", 0.149, 0.0776, 0.154], ["Ca", "4e", 0.3548, 0.6514, 0.2317], ["Ca", "4e", 0.4194, 0.244, 0.4563], ["Si", "4e", 0.233, 0.6464, 0.4516], ["N", "4e", 0.0941, 0.7458, 0.5114], ["N", "4e", 0.1626, 0.0684, 0.8256], ["N", "4e", 0.3001, 0.621, 0.8885], ["N", "4e", 0.3984, 0.5306, 0.6047]], "relaxed_in": "r²SCAN", "starting_structure": "a measured one from the Crystallography Open Database"}, "values": {"host_band_gap_eV": 2.46, "stable_charges": [3, 2, 1, 0], "further_charges_may_be_stable": true, "transition_levels": [{"charges": "+3/+2", "above_valence_band_eV": 0.33, "below_conduction_band_eV": 2.13}, {"charges": "+2/+1", "above_valence_band_eV": 1.13, "below_conduction_band_eV": 1.33}, {"charges": "+1/0", "above_valence_band_eV": null, "below_conduction_band_eV": null}]}, "ground_state": {"method": "r²SCAN", "program": "our DFT code", "energy_above_hull_meV_per_atom": 0, "magnetic_order": "none"}, "notes_on_the_results": {"notes": ["Charges from +3 to +1 were calculated, in a supercell of 72 atoms whose images lie 10.9 Å apart. There, at one mean-value k-point, away from Γ, VASP relaxed seven defect structures with PBEsol, and then, with r²SCAN, the best at each charge that the defect held. A relaxation stops, often at its first step in the second functional, once it is predicted to gain under 4 meV more in the first or 8 meV in the second, and that gain is counted. One that runs out of steps may have up to 50 meV left. The size correction (after Kumagai and Oba) uses a static permittivity of 13.2 to 17.7 by axis. Of three sites it is on the one that is lowest at a charge of +3, by 0.03 and 0.04 eV in PBEsol. Its other charges were started only there, and on another site its levels may differ. Of the four sites that N has, only three were calculated.", "VASP then ran HSE06 on three of the defect's structures and on the perfect cell, with the atoms held. Those are the states that were stable in r²SCAN or might become so, and the hybrid hasn't tested any other charge. The valence-band top is the perfect cell's highest level, moved by r²SCAN's step from its k-point to the true top, and the gap of 2.5 eV is HSE06's by our DFT code.", "As the Fermi level rises through the gap, the defect's charge seems to go from +3 to +2, then +1, then 0. (+3/+2) lies 0.33 eV above the valence-band top and 2.13 eV below the conduction-band bottom. (+2/+1) lies 1.13 eV above the valence-band top and 1.33 eV below the conduction-band bottom. (+1/0) isn't settled: at a charge of 0, its electron might trap itself in so polar a crystal, and no distortion that would trap it was calculated. It isn't known whether the defect can turn negative.", "Counting from the valence-band top, the study from r²SCAN's energies, in the same gap, has (+3/+2) at 0.35 eV; (+2/+1) at 1.18 eV; (+1/0) not settled.", "At a charge of +3, its nearest Si (at first 1.82 Å away) moves about 0.4 Å outwards. At a charge of +2, with one unpaired electron and 68% of the atoms' spin on four N and four Ca, its nearest Si (at first 1.82 Å away) moves about 0.35 Å outwards. At a charge of +1, its nearest Si (at first 1.82 Å away) moves about 0.15 Å outwards.", "The study in r²SCAN has these doubts, which the hybrid hasn't tested. A separate search, for the crystal's doping limits, found this defect lower, with a formation energy at the valence-band top of 3.59 eV at a charge of −1, though perhaps on another site. So a stable charge or a level may be missing or wrong here.", "In the study in r²SCAN, the last hole at a charge of +3 is bound hardly more deeply, if at all, than one that traps itself in the perfect crystal, which gains 0.31 eV with its self-interaction avoided. So it may belong or pass to the host, and that charge may not be stable. HSE06 often makes so wide a gap too narrow, by a few tenths of an eV or, in the widest, by over 2 eV, so levels may lie further from one edge or both than is given, and one just inside the true gap may be missed.", "The remaining notes are on the crystal's structure and ground state.", "Learned potentials relaxed some other structures of this formula and put them higher, and DFT didn't calculate them, so one may still be lower."]}, "run_times": {"this_property": ["Our DFT code, r²SCAN single point (36 atoms, 24 k-points): 13 s on 4 vCPUs (Intel Xeon 6975P-C).", "Our DFT code, HSE06 single point (36 atoms, 24 k-points): 2.1 min on 32 vCPUs (AMD EPYC).", "Our DFT code, r²SCAN single point with band energies (36 atoms, 50 k-points, bands at 4 k-points): 9 s on 16 vCPUs (AMD EPYC).", "Our DFT code, r²SCAN DFPT Γ-point phonons, permittivity and Born charges with their ground state (36 atoms, 36 k-points, further k-points of its own for the field's response): 1.9 min on 16 vCPUs (AMD EPYC).", "pydefect, finite-size charge corrections, 13 runs: 2 to 4 s each on 4 vCPUs, summing to 30 s.", "Its runs, timed or not, include those on the perfect crystal, and the semilocal search for the defect's structures."]}}